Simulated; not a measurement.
{"formula": "La2SnO", "space_group": "P4/nmm", "property": "band gap", "method": {"name": "HSE06, without phonons or spin–orbit coupling, but for the values that name the coupling", "program": "dft", "known_error": "In our tests HSE06 closed several narrow gaps, of up to 0.3 eV, and an optical one of 0.75 eV. A zero can also be false where the real crystal has a lower symmetry."}, "notes": ["The calculation keeps the crystal's symmetry, so it could miss a gap that needs orbitals or charges to order, or atoms to pair."], "structure": {"origin_choice": 2, "cell": {"a": 4.753, "c": 9.318}, "sites": [["La", "2a", 0.75, 0.25, 0], ["La", "2c", 0.25, 0.25, 0.3387], ["Sn", "2c", 0.25, 0.25, 0.7082], ["O", "2c", 0.25, 0.25, 0.0832]], "relaxed_in": "r²SCAN+rVV10", "starting_structure": "a calculated one, made by putting other elements into a structure from the Materials Project or the Crystallography Open Database and relaxing it with the learned potential PET-OMat"}, "values": {"band_gap_eV": 0.0, "band_gap_with_spin_orbit_eV": 0.0}, "ground_state": {"method": "r²SCAN+rVV10", "program": "dft", "energy_above_hull_meV_per_atom": 0, "band_gap_eV": 0.0, "band_gap_with_spin_orbit_eV": 0.0, "magnetic_order": "none"}, "notes_on_the_results": {"notes": ["The valence and conduction bands overlap, by at least 0.43 eV.", "When HSE06 is made self-consistent with spin–orbit coupling, any gap is still under 0.05 eV."]}, "run_times": {"this_property": ["HSE06 single point with band energies (8 atoms, 64 k-points, bands at 4 k-points): 82 s on 16 vCPUs (AMD EPYC).", "HSE06+SOC single point with band energies (8 atoms, 64 k-points, bands at 3 k-points): 9.1 min on 16 vCPUs (AMD EPYC).", "Together these used 2.8 vCPU-hours."]}}